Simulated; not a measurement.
{"formula": "SrRh2Cu", "space_group": "R3m", "property": "optical response and colour of a metal", "method": {"name": "r²SCAN", "program": "dft", "known_error": "In our tests on 21 metals, its reflectance near 633 nm missed the measured one by 4 percentage points in the median, but by 19 to 28 in copper, TiN and AuAl₂, and in an earlier test by 38 in VN."}, "notes": ["The spectrum is that of independent particles, without local fields or spin–orbit coupling. The free electrons' damping isn't calculated, but taken as 0.1 eV. The transitions between bands are smeared by 0.1 eV, and their lifetimes, which would smooth peaks and dips, are left out.", "A reflectance is a flat surface's at normal incidence, and the colour is that of its mirror reflection in daylight. They and ε are means over polarisations. The film is free-standing and has that mean ε, and the sunlight is AM1.5G. The sphere is far smaller than the wavelength, and a value for a range is a mean over photon energy. The dip is the lowest clear local minimum from 390 to 750 nm, and its place is only rough.", "r²SCAN puts the filled d bands of Cu too high, so any transitions from them begin too low, in a true metal by some tenths of an eV. These are the figures of the magnetic order that is given, and can change much with that order. The plasma energy and colour can be far off if the moments are false.", "The lowest plasmon is taken as the first energy at which ε₁ rises through zero with an ε₂ under 2, or under 5 if that zero is sharp. The strongest peak of energy loss can lie far higher.", "The remaining notes are on the crystal's structure and ground state.", "r²SCAN can give a metal moments that are too large, or that the real one lacks, and can choose the wrong order."], "caution": "The crystal's structure or ground state is in some doubt; see the notes after the results.", "values": {"unscreened_plasma_energy_of_free_electrons_eV": 3.73, "least_unscreened_plasma_energy_over_polarisations_eV": 1.91, "polarisation_of_plasmon_and_onset": "across c", "lowest_plasmon_eV": 7.24, "interband_onset_eV": null, "reflectance_percent": {"450 nm": 55, "550 nm": 53, "633 nm": 50, "650 nm": 49}, "permittivity_at_633_nm": {"ε1": 4.7, "ε2": 22}, "dip_in_reflectance": {"wavelength_nm": 700, "reflectance_percent": 46}, "interband_ε2": {"0.5 eV": 40, "0.75 eV": 27, "1 eV": 23, "1.25 eV": 22, "1.5 eV": 19, "2 eV": 22, "3 eV": 11, "5 eV": 4.8}, "colour_CIELAB": {"L*": 78, "a*": 0, "b*": -2, "C*": 2}, "sunlight_absorbed_by_an_opaque_piece_percent": 47, "daylight_through_a_10_nm_film_percent": 24, "width_of_hyperbolic_range_eV": 0.0, "absorption_of_a_small_sphere_in_water_um2_per_um3": {"400 to 700 nm": 12, "700 to 1350 nm": 4.4}, "mean_interband_ε2_from_800_to_2500_nm": 25}, "structure": {"cell": {"a": 4.319, "c": 15.652}, "sites": [["Sr", "3a", 0, 0, 0], ["Rh", "3a", 0, 0, 0.188], ["Rh", "3a", 0, 0, 0.5119], ["Cu", "3a", 0, 0, 0.8112]], "relaxed_in": "r²SCAN", "starting_structure": "a calculated one from the Alexandria database"}, "ground_state": {"method": "r²SCAN", "program": "dft", "energy_above_hull_meV_per_atom": 57, "magnetic_order": "ferromagnetic", "kind_of_order_is_decided_in_this_method": false}, "notes_on_the_results": {"notes": ["The free electrons' plasma energy is 3.73 eV (4.4 across c and 1.9 along c). The plasmon is given for light polarised across c, where the crystal conducts best. That polarisation's ε₁ first rises through zero at 1.73 eV, but with an ε₂ of 20 that is too damped to count as a plasmon. The lowest zero that is sharp, or has little loss, is the plasmon at 7.24 eV. By axis, the lowest plasmons are: 7.24 eV (a zero at 1.73 eV is too damped) across c and none under 8 eV (a zero at 0.53 eV is too damped) along c.", "Up to 8 eV, the mean ε₂ of the transitions between bands has a local peak of 22 at 2.0 eV. For light polarised across c, the ε₂ of the transitions between bands is already over 1 at 0.3 eV, the lowest energy that is looked at, so no onset is given. A clear window, in which it stays under 1 just above the plasmon, is looked for only where the plasmon lies under 5 eV.", "At 633 nm, by axis, ε is 1.4 + 29i across c and 11 + 6.5i along c. Depending on the polarisation, it reflects 59% across c and 33% along c, a contrast of 25 points by the unrounded values.", "The absorption of a small sphere of it in water has no strong, clear peak between 0.5 and 5 eV, but rises to 117 μm² per μm³ by 5 eV. The sphere's plasmon needs ε₁ near −3.5 and a small ε₂.", "From 1.99 eV to 4.66 eV, ε₁ is negative for one polarisation and positive for another, and that is the widest of several such stretches. But to count as hyperbolic it has to be larger in size than ε₂ in both, and no such range is 0.05 eV wide. Within that stretch it comes nearest at 3.20 eV, where ε is −7.9 + 9.6i across c and 9.2 + 11i along c.", "The remaining notes are on the crystal's structure and ground state.", "The magnetic order is undecided, since the lowest states are too close to rank with confidence.", "The ground state leaves out spin–orbit coupling, which is strong on Rh, and can change or remove the moments, and with them the order and any gap."]}, "run_times": {"this_property": ["r²SCAN single point with independent-particle optics (4 atoms, 3,200 k-points, 73 bands, k·p interpolation between the k-points, spin-polarised): 58 s on 16 vCPUs (AMD EPYC)."]}}